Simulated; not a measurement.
{"property": "migration barrier of a dopant or an impurity", "host": "SiC", "host_structure": "3C", "guest": "Ag", "defect": "interstitial Ag", "charge": 1, "unpaired_electrons": 0, "choice_of_charge": "A rough first look in r²SCAN tried the charges +2, +1 and 0. This one was taken as the lowest of those over part of the gap. It needn't be the stable one at a given Fermi level.", "definition": "The highest point of the lowest path that was found on which the guest can travel without end in at least one direction, counted from the defect's lowest form (a form is a relaxed local minimum), at a fixed charge and spin. As for diffusion in equilibrium, the path needn't pass through that form, though a guest that starts there has to get out of it first. The guest may take a host atom's site while that atom stays beside it (within 3.3 Å for the lowest form, unless the path has a lower one, and about 4.7 Å on the way, or 0.3 Å more in the larger cell). It leaves out the energy to form the defect, and any trapping at others.", "method": "Plane-wave PAW DFT in our DFT code, on the host's r²SCAN lattice, with the supercell fixed and all atoms free. Forms were relaxed from many starts and joined by climbing-image elastic bands, in r²SCAN at 420 eV, in 128 sites with one mean-value k-point. The search then went on from its low forms and hops in 250 sites with one mean-value k-point. In all it took 99 relaxations and 71 bands in r²SCAN. r²SCAN's barrier is from single points on the deciding structures, at 520 eV with 2×2×2 k-points. HSE06's adds to each of those the change from r²SCAN to HSE06 in the 128-site cell, where both relaxed the forms and the bands. HSE06 had no search of its own. The barrier has no spin polarisation. Single points at 420 eV, with the searches' k-points, then tested the lowest form and the highest saddle against r²SCAN's triplet and, if that lay under 2.5 eV above, against a start with opposite spins. Warnings about magnetism can come from those. A charged cell has a uniform background, and no correction, which would nearly cancel in a barrier. There is no zero-point, thermal, spin–orbit or added dispersion term.", "known_errors": "Against measured barriers of interstitials, r²SCAN missed 13 in covalent semiconductors, mostly silicon, by 0.11 eV on average (at worst 0.75 too low); 5 of H, Li and He in TiO₂, SnO₂ and In₂O₃ by 0.42 eV on average (at worst 1.15 too low); and 10 loosely measured ones, most in nitrides, by 0.43 eV on average (at worst 1.15 too low). HSE06 did about as well. None was of a halogen or in HfO₂, ZrO₂ or Al₂O₃, and a measured barrier can include trapping or be along a harder direction. The search can miss a lower form or path. A second one, with other random starts and twice the effort, moved 3 of 97 barriers by over 0.1 eV. VASP, on the same structures, came within 0.02 eV of 18 r²SCAN barriers of closed-shell defects in hosts with a gap, on average, and 0.11 at worst.", "migration_barrier_eV": {"r2SCAN": 1.06, "HSE06": 1.12}, "r2SCAN_barrier_is_for_travel": "in all three dimensions", "directions": {"about": "These are r²SCAN's as relaxed, and those by extent count from form A. Directions and planes are in the conventional cell, and stand for their equivalents, which together may span more dimensions than one path does. All but the lowest had a lighter search, and so are upper bounds.", "r2SCAN_barriers_by_extent_of_travel_eV": {"in all three dimensions": 1.04}}, "path": {"about": "Structures and energies here are r²SCAN's as relaxed, before the final single points, and energies count from form A. A letter stands for all of a form's copies by symmetry, and a hop may be taken either way. Up to five of the lowest forms are listed, with those on the path. Other atoms than those named may lie well off their sites.", "forms": {"A": {"r2SCAN_energy_eV": 0.0, "is": "Ag between the sites. Nearest to the guest are 4 C at 2.06 to 2.07 Å and 6 Si at 2.36 to 2.37 Å."}, "B": {"r2SCAN_energy_eV": 0.04, "is": "Ag on a site of Si, with a displaced Si atom 2.2 Å from it. Nearest to the guest are 2 C at 2.06 Å, 1 Si at 2.25 Å and 2 C at 2.36 Å."}, "C": {"r2SCAN_energy_eV": 0.04, "is": "Ag between the sites. Nearest to the guest are 2 C at 1.98 to 2.02 Å, 1 Si at 2.16 Å, 2 C at 2.24 Å and 4 Si at 2.38 to 2.43 Å."}, "D": {"r2SCAN_energy_eV": 1.05, "is": "Ag between the sites. Nearest to the guest are 4 Si at 2.16 Å and 6 C at 2.28 to 2.30 Å."}}, "hops": [{"hop": 1, "between": ["A", "C"], "largest_moves": "Ag by 0.5 Å, C by 0.4 Å and Si by 0.4 Å", "r2SCAN_energies_along_it_eV": [0.0, 0.04, 0.08, 0.07, 0.06]}, {"hop": 2, "between": ["C", "C"], "largest_moves": "Ag by 2.4 Å", "r2SCAN_energies_along_it_eV": [0.04, 0.24, 0.74, 1.04, 0.75, 0.25, 0.06], "is_the_highest": true}], "a_sequence_of_hops_that_repeats": [1, 2, 1], "at_the_highest_saddle": "Nearest to the guest are 1 C at 2.02 Å, 4 Si at 2.09 to 2.37 Å and 4 C at 2.28 to 2.44 Å.", "in_HSE06": "Its value is from another path than this one, which comes close in r²SCAN."}, "r2SCAN_as_relaxed_by_sites_in_the_supercell_eV": {"128": 1.1, "250": 1.04, "128, for the larger cell's form and saddle": 1.1}, "structures": {"about": "The cells are the host's r²SCAN ones. The atoms are those within 4.5 Å of the guest, in Å from it, as r²SCAN relaxed them. The saddle needn't lie beside the lowest form.", "space_group": "F-43m (216)", "conventional_cell_ang": [[4.356, 0.0, 0.0], [0.0, 4.356, 0.0], [0.0, 0.0, 4.356]], "supercell_ang": [[0.0, 10.891, 10.891], [10.891, 0.0, 10.891], [10.891, 10.891, 0.0]], "lowest_form": ["Ag 0.00 0.00 0.00", "C 1.18 1.20 -1.20", "C 1.18 -1.20 1.20", "C -1.21 -1.19 -1.19", "C -1.21 1.19 1.19", "Si 2.36 0.00 0.00", "Si -0.01 0.00 -2.36", "Si -0.01 -2.36 0.00", "Si -0.01 2.36 0.00", "Si -0.01 0.00 2.36", "Si -2.37 0.00 0.00", "C 3.30 -1.11 -1.11", "C 3.30 1.11 1.12", "C 1.10 -1.11 -3.31", "C 1.10 -3.31 -1.11", "C 1.10 3.31 1.11", "C 1.10 1.11 3.31", "C -1.12 1.11 -3.31", "C -1.12 3.31 -1.11", "C -1.12 -3.31 1.12", "C -1.12 -1.11 3.31", "C -3.32 1.11 -1.11", "C -3.32 -1.11 1.11", "Si 2.18 -2.19 -2.19", "Si 2.18 2.19 2.19", "Si -2.20 2.19 -2.19", "Si -2.20 -2.19 2.19", "Si 2.22 2.23 -2.23", "Si 2.22 -2.23 2.24", "Si -2.24 -2.23 -2.23", "Si -2.24 2.23 2.23"], "highest_saddle": ["Ag 0.00 0.00 0.00", "C -0.43 -1.92 0.43", "Si 1.46 -0.28 -1.47", "Si -1.47 -0.70 1.47", "C 2.19 0.64 0.09", "C -0.10 0.64 -2.19", "Si 0.98 1.74 1.28", "Si -1.28 1.74 -0.98", "C -0.18 0.54 2.37", "C -2.37 0.54 0.18", "C -0.14 2.78 0.14", "Si 0.91 -2.77 1.29", "Si -1.29 -2.77 -0.91", "Si 3.15 -0.54 1.22", "Si -1.23 -0.54 -3.15", "C 2.02 -1.62 2.30", "C -2.31 -1.61 -2.02", "C 2.18 -1.71 -2.18", "Si 0.94 -0.55 3.42", "Si -3.43 -0.55 -0.94", "Si 3.21 1.73 -0.98", "Si 0.98 1.74 -3.22", "C -2.48 -1.73 2.48", "Si -1.25 1.66 3.43", "Si -3.43 1.66 1.25", "C 2.06 2.77 -2.06", "Si 0.96 3.85 -0.96", "C 2.06 2.76 2.35", "C -2.35 2.76 -2.06", "Si -1.24 3.84 1.24", "C -2.33 2.74 2.32", "Si 3.15 -2.74 -0.94", "Si 0.94 -2.74 -3.16", "C 2.02 -3.79 0.14", "C -0.15 -3.79 -2.03"]}, "warnings_in_any_run_including_those_set_aside": {"cutoff_below_recommended": "The cutoff of 420 eV is below the recommended 500 eV.", "lost_moment": "An atom or the cell lost its initial magnetic moment.", "changed_spin": "The magnetic moment of an atom or the cell changed by 0.1 Bohr magnetons between two SCF runs.", "neb_end_point": "The first end point has a residual force of 0.0524 eV/Å, so the barrier from this end point is underestimated.", "no_starting_moments": "The calculation may have missed a lower-energy magnetic state."}, "run_times": ["a first look at one charge, with several r²SCAN relaxations side by side, in our DFT code (129 atoms): 303 s on 16 vCPUs (AMD EPYC).", "a stretch of the search, which is many r²SCAN relaxations and elastic bands, in our DFT code, 3 runs (129 to 251 atoms): 97 to 6,411 s each on 16 vCPUs (AMD EPYC).", "r²SCAN single point, in our DFT code, 2 runs (129 atoms): 22 to 24 s each on 16 vCPUs (AMD EPYC).", "r²SCAN single point, at the higher cutoff and on the finer mesh, in our DFT code, 4 runs (251 atoms): 112 to 142 s each on 16 vCPUs (AMD EPYC).", "relaxations in r²SCAN and then in HSE06, in our DFT code, 2 runs (129 atoms): 83 to 90 s each on 16 vCPUs (AMD EPYC).", "elastic bands in r²SCAN and then in HSE06, with their ends' relaxations, in our DFT code, 2 runs (129 atoms): 415 to 478 s each on 16 vCPUs (AMD EPYC).", "HSE06 single point, in our DFT code (129 atoms): 67 s on 16 vCPUs (AMD EPYC).", "r²SCAN single points that test a closed shell against spin-polarised states, in our DFT code (251 atoms): 342 s on 16 vCPUs (AMD EPYC).", "r²SCAN and HSE06 single points that test a closed shell against spin-polarised states, in our DFT code, 2 runs (129 atoms): 343 to 353 s each on 16 vCPUs (AMD EPYC)."]}